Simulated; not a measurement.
{"formula": "CaWSbO6", "space_group": "C2/c", "property": "lattice thermal conductivity", "of": {"temperature_K": 300}, "method": {"name": "harmonic phonons by finite displacements in r²SCAN+U", "program": "Our DFT code for the forces and phonopy 4.13 for the interpolation, with our own scripts for the force constants and sums", "known_error": "In our tests of r²SCAN, 11 of 136 crystals with a measured structure had an imaginary mode, and in 7 crystals whose lowest mode was at 20i to 73i cm⁻¹, VASP's lay within 9 cm⁻¹ of it."}, "notes": ["Wavevectors q are in the reciprocal axes of the conventional cell.", "The values leave out spin–orbit coupling.", "The remaining notes are on the crystal's structure and ground state.", "The gap in r²SCAN+U may be too narrow, but a U on Mo or W can also open a gap in a crystal that is really a metal.", "The magnetic orders were compared without spin–orbit coupling, which is strong on W, and can change which is lowest.", "r²SCAN+U can choose the wrong magnetic order, or give one to a crystal that really has none.", "A U can give moments to a compound with one d electron that really has none, as it does the metal SrVO₃, and VO₂, whose ions really pair.", "With a U, an order of the d orbitals can distort a crystal far more than it really does."], "caution": "Some of these results are doubtful; see the notes after them.", "structure": {"cell": {"a": 5.225, "b": 9.323, "c": 9.883, "beta": 90.68}, "sites": [["Ca", "4a", 0, 0, 0], ["W", "4e", 0, 0.3355, 0.25], ["Sb", "4e", 0, 0.662, 0.25], ["O", "8f", 0.1256, 0.4966, 0.1405], ["O", "8f", 0.1848, 0.1818, 0.1416], ["O", "8f", 0.1886, 0.1883, 0.6435]], "relaxed_in": "r²SCAN+U (U = 3 eV on W)", "starting_structure": "a calculated one from the Alexandria database"}, "values": {"conductivity_W_per_m_K": null}, "ground_state": {"method": "r²SCAN+U", "program": "our DFT code", "energy_above_hull_meV_per_atom": 125, "magnetic_order": "antiferromagnetic"}, "notes_on_the_results": {"notes": ["No conductivity was calculated, since the Boltzmann equation needs every phonon to be real.", "There are imaginary modes at 2 of the 6 wavevectors that were calculated. The lowest calculated mode is 88i cm⁻¹ at q = (1/2, 1/2, 0). It has 38% of its kinetic energy on O, 37% on Sb and 19% on W. O moves furthest. So the crystal would distort at 0 K, unless zero-point motion prevents it. Heat can make such a structure stable, which harmonic phonons can't show.", "Its d or f orbitals are ordered, and how its modes split depends on which of their states the search found.", "The remaining notes are on the crystal's structure and ground state.", "The crystal's relaxation began in space group P-31c with 18 atoms in the primitive cell, and didn't keep that symmetry."]}, "run_times": {"this_property": ["Our DFT code, r²SCAN+U single point, 134 runs (spin-polarised): from 29 s (36 atoms, 64 k-points) to 4.3 min (72 atoms, 32 k-points) on 16 vCPUs, summing to 4.4 h.", "Our DFT code, PBEsol+U single point, 2 runs (36 atoms, 24 k-points, spin-polarised): 41 to 63 s each on 4 vCPUs (Intel Xeon).", "Our DFT code, PBEsol+U single point (36 atoms, 90 k-points, spin-polarised): 27 s on 16 vCPUs (Intel Xeon).", "Our DFT code, PBEsol+U search for the lowest filling of the orbitals (36 atoms, 6 k-points, spin-polarised, light settings): 3.8 min on 4 vCPUs (Intel Xeon).", "Our DFT code, PBEsol+U relaxation (36 atoms, 24 k-points, spin-polarised, 10 steps): 71 s on 16 vCPUs (Intel Xeon).", "Our DFT code, PBEsol+U single point with band energies, 3 runs (36 atoms, 90 k-points, spin-polarised): from 40 s (bands at 34 k-points) to 65 s (bands at 75 k-points) on 16 vCPUs (Intel Xeon), summing to 2.5 min.", "Our DFT code, PBEsol+U DFPT permittivity and Born charges with their ground state (36 atoms, 45 k-points, further k-points of its own for the field's response, spin-polarised): 3.6 min on 16 vCPUs (Intel Xeon).", "phonopy, phonon spectrum and thermal properties from given force constants (18 atoms): 8 s on 4 vCPUs (AMD EPYC).", "phonopy, phonon density of states from given force constants (18 atoms): 4 s on 4 vCPUs (AMD EPYC).", "Together these used 73 vCPU-hours."]}}